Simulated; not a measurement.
{"material": "amorphous SiO₂/largely crystalline HfO₂ with an oxide layer of 75% Ti and 25% Te", "family": "dipole layers between amorphous silica and largely crystalline hafnia", "design": {"dopant": "Ti", "codopant": "Te", "share": 25}, "added_cations_1e14_per_cm2": {"Te": 1.81, "Ti": 5.44}, "method": "Learned potentials made this structure. NEP89 quenched the two films, and PET-MAD relaxed them, and then, with every mass set to 25 u, melted the middle of the stack at 5000 K, held it at 3200 K for 4.5 ps, cooled it to 1400 K in 9 ps and then to 100 K, and relaxed it. r²SCAN at 500 eV (PAW, Γ point, dipole correction) then relaxed it for up to 12 steps, towards 0.12 eV/Å. Atoms tagged 0 stayed where the potentials put them, and those tagged 2 moved as one body. The undoped stacks' and crystalline oxides' values were calculated beforehand in the DFT code, with the same PAW files. A threshold shift is the vacuum step of a blank, which is the same stack with a layer of HfO₂, less this stack's.", "check_against_measurements": "This method missed its check: for six elements, differences between mean shifts were 0.32 V off, where 0.25 was allowed and predicting no change gives 0.44. That supports a large change's direction, and not its size. The other quantities are unchecked. No measured shift was compared for Te. Measured with Ti alone, in other stacks: about +0.25 V for 1 nm of its oxide (Maeng et al., Applied Physics Letters 96, 082905, 2010).", "limits": "There is no silicon channel, gate metal or fixed charge, and the layer was put at the interface by hand. The potentials have no explicit long-range electrostatics. PET-MAD's energies favour large dipoles more than r²SCAN's do, so it probably exaggerates differences between layers. The slab's free faces can set its gap. The melt's height is fixed by an assumed volume for each oxide, which the added thickness mostly repeats.", "note": "This is one small glass. Its step scatters from glass to glass by 0.6 to 1.2 V, depending on the layer, so only the mean of many is a prediction. A state's shares are as the DFT code divides it among the atoms, and another division would give other shares.", "zero_of_the_shifts": "The blank only adds HfO₂ to HfO₂, which should shift nothing, yet its vacuum step lies 0.26 ± 0.05 V from that of the stack with no layer, for an unknown cause. So the zero of these shifts is unsure by about that much, and those from the blank were mostly more negative than the measured ones.", "threshold_shift_of_all_cells_V": {"mean": -0.373, "standard_error": 0.063, "cells": 126, "mean_from_the_stack_with_no_layer": -0.104}, "r2SCAN": {"vacuum_step_hafnia_less_silica_eV": -1.256, "slab_gap_eV": 3.227, "highest_filled_state_shares": {"Si": 0.0, "O": 0.95, "Hf": 0.05, "Ti": 0.01, "Te": 0.0}, "lowest_empty_state_shares": {"Si": 0.01, "O": 0.23, "Hf": 0.02, "Ti": 0.73, "Te": 0.01}, "threshold_shift_V": -0.272, "largest_force_left_eV_per_angstrom": 0.078, "dopants": {"Te": {"effective_coordination_number": 2.98, "oxygen_bond_angstrom": 1.884, "share_of_its_oxygens_on_Si": 0.0, "share_of_its_oxygens_on_Hf": 0.67}, "Ti": {"effective_coordination_number": 4.23, "oxygen_bond_angstrom": 1.846, "share_of_its_oxygens_on_Si": 0.35, "share_of_its_oxygens_on_Hf": 0.43}}, "Si_O_Si_bridges": 43, "oxygens_on_one_Si": 10, "O_O_bonds": 0}, "structure_from_the_learned_potentials": {"cell_angstrom": [10.5, 10.5, 29.0], "elements": "Si O O O O O O O O O Si O Si O O Si Si Si O O O O Si O O O O O Si O O Si O O O Si Si O O O O O O O O Si O Si O O Si Si Si O Si Si Si Si O O Si O O Si O O O Si O O Si O O O Hf Hf Hf O O Hf Hf O O O O Hf O O O Hf O O Hf O O O Hf O O Hf Hf Hf O Hf O O O O Hf O Hf O O O Hf Hf O O O O Hf O Hf O Hf O O O O Hf O O O O O O O Hf O O O O Hf Hf Ti O Ti Ti Ti O O O O Ti Te O O Te O Ti O O O O O O O O", "tags": "101111111000101100001001001001001111110001001000101111111000110011000111211211111111222211121212121221211221222221112122212122121222112111211222111111111111111111111111", "positions_angstrom": [[6.716, 4.096, 11.242], [1.604, 3.578, 8.502], [9.212, 1.427, 9.58], [1.17, 4.298, 13.128], [5.676, 4.656, 10.157], [8.255, 9.611, 9.659], [3.373, 2.847, 13.492], [3.915, 6.5, 10.541], [7.543, 8.037, 11.65], [5.848, 6.997, 8.864], [1.526, 3.075, 6.969], [8.261, 9.441, 5.237], [9.215, 2.541, 10.741], [1.726, 1.472, 6.903], [9.854, 6.746, 11.703], [0.751, 7.004, 10.884], [8.939, 3.014, 5.884], [4.393, 4.19, 6.911], [9.164, 0.213, 7.36], [5.529, 4.785, 5.852], [4.552, 0.933, 10.438], [5.599, 0.946, 6.066], [9.341, 0.075, 5.743], [9.303, 6.05, 16.974], [7.541, 5.536, 7.422], [2.897, 3.779, 6.305], [2.121, 3.791, 15.61], [0.413, 10.182, 5.481], [8.28, 0.438, 8.681], [1.9, 7.225, 12.016], [4.138, 5.215, 8.143], [7.196, 8.347, 5.87], [1.12, 5.74, 9.954], [9.18, 9.958, 12.295], [2.146, 0.456, 9.542], [9.014, 0.769, 13.301], [1.705, 9.365, 9.313], [6.004, 2.998, 12.19], [1.435, 9.415, 7.721], [3.192, 10.084, 5.833], [8.231, 4.339, 5.18], [9.219, 2.019, 12.276], [5.116, 2.912, 7.606], [6.744, 0.899, 8.396], [8.349, 6.582, 9.629], [7.1, 5.345, 5.862], [7.702, 2.66, 6.907], [7.386, 6.855, 8.366], [3.212, 8.9, 9.836], [7.171, 6.848, 5.182], [1.325, 4.117, 9.979], [4.865, 5.844, 9.44], [3.085, 2.579, 15.095], [10.482, 3.492, 10.566], [3.754, 10.436, 9.489], [8.279, 6.655, 11.25], [7.972, 9.552, 11.262], [1.708, 10.411, 6.465], [7.702, 8.119, 7.399], [9.097, 1.572, 5.092], [2.679, 4.008, 12.58], [3.568, 5.344, 12.818], [4.488, 10.1, 8.062], [6.295, 1.896, 7.204], [0.625, 8.395, 10.028], [2.251, 1.187, 15.182], [5.653, 8.899, 5.887], [4.717, 10.113, 6.453], [10.487, 3.394, 6.394], [2.551, 3.716, 10.989], [3.488, 6.805, 12.067], [3.714, 4.414, 18.104], [4.715, 6.003, 23.908], [6.261, 6.034, 20.204], [4.869, 6.135, 18.211], [6.154, 9.506, 22.381], [8.073, 7.777, 16.576], [9.188, 1.337, 19.433], [3.074, 8.699, 15.234], [7.338, 0.823, 19.694], [2.589, 7.866, 19.848], [2.235, 10.349, 17.703], [6.498, 2.602, 20.238], [3.628, 6.09, 19.876], [2.273, 6.005, 23.857], [0.903, 2.505, 22.376], [9.966, 9.505, 23.908], [5.039, 0.756, 22.09], [6.303, 4.441, 18.101], [8.209, 4.264, 16.479], [8.027, 9.762, 16.642], [10.288, 7.755, 22.093], [6.905, 0.702, 15.968], [5.04, 7.754, 22.094], [1.16, 6.066, 20.295], [10.289, 4.256, 22.092], [10.356, 6.341, 18.642], [2.273, 2.506, 23.849], [6.766, 9.472, 20.201], [8.819, 4.254, 23.485], [6.156, 2.505, 22.386], [5.0, 2.783, 17.894], [9.966, 6.004, 23.908], [7.565, 7.662, 19.742], [5.202, 10.314, 15.685], [5.039, 4.254, 22.094], [2.315, 0.753, 21.894], [8.83, 5.95, 19.969], [0.904, 6.006, 22.382], [2.273, 9.509, 23.854], [3.567, 4.253, 23.482], [7.524, 2.508, 23.864], [7.567, 4.25, 21.901], [7.271, 5.836, 15.596], [2.408, 4.322, 19.657], [7.478, 4.412, 19.808], [7.567, 0.76, 21.901], [0.219, 1.746, 17.202], [7.566, 7.755, 21.9], [4.714, 9.504, 23.905], [3.567, 0.753, 23.48], [0.797, 4.394, 18.431], [6.153, 6.004, 22.384], [1.359, 7.608, 18.145], [3.568, 7.753, 23.483], [7.524, 9.508, 23.854], [6.247, 1.115, 18.041], [2.317, 4.256, 21.895], [1.19, 9.484, 20.291], [8.818, 7.754, 23.484], [9.967, 2.504, 23.905], [10.288, 0.754, 22.09], [7.443, 5.431, 11.938], [9.039, 7.856, 14.716], [4.714, 2.502, 23.908], [9.703, 3.923, 15.235], [0.635, 9.133, 15.997], [2.551, 0.466, 19.753], [7.524, 6.006, 23.856], [9.051, 8.06, 18.489], [1.132, 2.47, 20.139], [2.316, 7.754, 21.899], [0.904, 9.505, 22.38], [8.819, 0.754, 23.484], [10.334, 2.598, 18.741], [8.798, 3.699, 18.414], [0.764, 0.583, 15.935], [5.451, 1.175, 12.006], [4.592, 9.24, 14.393], [4.59, 5.959, 16.131], [7.606, 0.805, 14.07], [3.802, 7.896, 17.974], [0.974, 6.532, 15.035], [2.464, 8.701, 16.981], [0.312, 8.161, 14.33], [7.897, 3.395, 10.416], [3.768, 9.526, 20.059], [5.652, 6.208, 14.624], [6.602, 7.31, 17.963], [0.761, 4.681, 14.847], [10.182, 0.663, 14.446], [3.634, 2.201, 19.284], [4.367, 2.502, 16.05], [7.115, 2.708, 16.143], [6.11, 8.026, 14.98], [6.834, 0.153, 11.521], [4.376, 7.77, 12.978], [4.577, 0.142, 13.154]]}, "structure_after_r2SCAN": {"cell_angstrom": [10.5, 10.5, 29.0], "elements": "Si O O O O O O O O O Si O Si O O Si Si Si O O O O Si O O O O O Si O O Si O O O Si Si O O O O O O O O Si O Si O O Si Si Si O Si Si Si Si O O Si O O Si O O O Si O O Si O O O Hf Hf Hf O O Hf Hf O O O O Hf O O O Hf O O Hf O O O Hf O O Hf Hf Hf O Hf O O O O Hf O Hf O O O Hf Hf O O O O Hf O Hf O Hf O O O O Hf O O O O O O O Hf O O O O Hf Hf Ti O Ti Ti Ti O O O O Ti Te O O Te O Ti O O O O O O O O", "tags": "101111111000101100001001001001001111110001001000101111111000110011000111211211111111222211121212121221211221222221112122212122121222112111211222111111111111111111111111", "positions_angstrom": [[6.7, 4.132, 11.235], [1.604, 3.578, 8.502], [9.197, 1.451, 9.562], [1.093, 4.459, 13.046], [5.63, 4.705, 10.195], [8.255, 9.616, 9.655], [3.281, 2.969, 13.446], [3.854, 6.562, 10.474], [7.507, 8.05, 11.638], [5.848, 6.997, 8.864], [1.526, 3.075, 6.969], [8.261, 9.441, 5.237], [9.173, 2.599, 10.684], [1.726, 1.472, 6.903], [9.837, 6.803, 11.694], [0.707, 7.062, 10.836], [8.939, 3.014, 5.884], [4.393, 4.19, 6.911], [9.164, 0.213, 7.36], [5.529, 4.785, 5.852], [4.534, 1.054, 10.352], [5.599, 0.946, 6.066], [9.341, 0.075, 5.743], [9.222, 6.257, 16.844], [7.541, 5.536, 7.422], [2.897, 3.779, 6.305], [1.998, 3.932, 15.535], [0.413, 10.182, 5.481], [8.28, 0.438, 8.681], [1.856, 7.298, 11.957], [4.138, 5.215, 8.143], [7.196, 8.347, 5.87], [1.062, 5.806, 9.887], [9.102, 10.031, 12.28], [2.122, 0.513, 9.507], [8.917, 0.868, 13.247], [1.691, 9.418, 9.313], [5.991, 3.047, 12.193], [1.435, 9.415, 7.721], [3.192, 10.084, 5.833], [8.231, 4.339, 5.18], [9.168, 2.102, 12.222], [5.116, 2.912, 7.606], [6.744, 0.899, 8.396], [8.352, 6.595, 9.625], [7.1, 5.345, 5.862], [7.702, 2.66, 6.907], [7.386, 6.855, 8.366], [3.192, 8.981, 9.874], [7.171, 6.848, 5.182], [1.276, 4.182, 9.94], [4.842, 5.87, 9.429], [2.974, 2.722, 15.041], [10.419, 3.573, 10.508], [3.732, 10.503, 9.464], [8.268, 6.68, 11.244], [7.921, 9.569, 11.245], [1.708, 10.411, 6.465], [7.702, 8.119, 7.399], [9.097, 1.572, 5.092], [2.607, 4.13, 12.537], [3.52, 5.45, 12.768], [4.488, 10.1, 8.062], [6.295, 1.896, 7.204], [0.584, 8.466, 10.007], [2.153, 1.321, 15.11], [5.653, 8.899, 5.887], [4.717, 10.113, 6.453], [10.487, 3.394, 6.394], [2.497, 3.806, 10.955], [3.439, 6.895, 11.994], [3.63, 4.641, 17.977], [4.625, 6.252, 23.761], [6.163, 6.278, 20.057], [4.785, 6.368, 18.064], [6.064, 9.755, 22.234], [8.004, 7.984, 16.432], [9.088, 1.566, 19.294], [2.964, 8.844, 15.069], [7.241, 1.064, 19.565], [2.506, 8.122, 19.706], [2.12, 10.548, 17.571], [6.384, 2.852, 20.083], [3.531, 6.339, 19.717], [2.183, 6.254, 23.71], [0.813, 2.754, 22.229], [9.876, 9.754, 23.761], [4.949, 1.005, 21.943], [6.218, 4.677, 17.948], [8.118, 4.465, 16.345], [7.921, 9.968, 16.505], [10.198, 8.004, 21.946], [6.764, 0.894, 15.871], [4.95, 8.003, 21.948], [1.06, 6.315, 20.15], [10.199, 4.505, 21.945], [10.267, 6.586, 18.509], [2.183, 2.755, 23.702], [6.67, 9.713, 20.054], [8.729, 4.503, 23.338], [6.066, 2.754, 22.239], [4.911, 3.01, 17.819], [9.876, 6.254, 23.761], [7.481, 7.906, 19.594], [5.064, 10.467, 15.596], [4.949, 4.503, 21.947], [2.225, 1.002, 21.747], [8.729, 6.192, 19.824], [0.814, 6.255, 22.235], [2.183, 9.758, 23.708], [3.477, 4.502, 23.335], [7.434, 2.757, 23.717], [7.477, 4.5, 21.754], [7.179, 6.031, 15.471], [2.312, 4.567, 19.51], [7.379, 4.662, 19.662], [7.477, 1.01, 21.754], [0.136, 1.975, 17.087], [7.476, 8.004, 21.753], [4.624, 9.753, 23.758], [3.477, 1.002, 23.333], [0.703, 4.626, 18.292], [6.063, 6.253, 22.237], [1.304, 7.815, 17.997], [3.478, 8.002, 23.336], [7.434, 9.758, 23.708], [6.154, 1.335, 17.913], [2.227, 4.506, 21.749], [1.085, 9.715, 20.132], [8.728, 8.004, 23.337], [9.877, 2.753, 23.758], [10.198, 1.004, 21.943], [7.46, 5.442, 11.93], [8.99, 8.057, 14.59], [4.624, 2.752, 23.761], [9.604, 4.102, 15.103], [0.555, 9.291, 15.891], [2.425, 0.712, 19.603], [7.434, 6.255, 23.71], [8.979, 8.302, 18.353], [1.027, 2.713, 19.998], [2.226, 8.004, 21.752], [0.814, 9.754, 22.233], [8.729, 1.004, 23.338], [10.232, 2.837, 18.609], [8.699, 3.932, 18.283], [0.661, 0.74, 15.876], [5.424, 1.249, 11.93], [4.515, 9.397, 14.287], [4.499, 6.204, 15.988], [7.486, 0.924, 13.971], [3.75, 8.159, 17.844], [0.898, 6.719, 14.911], [2.41, 8.91, 16.839], [0.264, 8.349, 14.22], [7.831, 3.417, 10.35], [3.658, 9.796, 19.902], [5.579, 6.394, 14.496], [6.529, 7.531, 17.824], [0.665, 4.863, 14.754], [10.072, 0.789, 14.399], [3.526, 2.445, 19.183], [4.265, 2.66, 15.988], [7.05, 2.897, 16.001], [6.043, 8.205, 14.843], [6.75, 0.137, 11.469], [4.325, 7.883, 12.884], [4.445, 0.286, 13.047]]}, "run_times": ["melt and quench of 2 cells with the learned potential PET-MAD, 64 runs (168 atoms): 2,744 to 5,994 s each on 4 vCPUs (AMD EPYC, Intel Xeon).", "r²SCAN relaxation, 128 runs (168 atoms): 97 to 1,153 s each on 16 vCPUs (AMD EPYC, Intel Xeon).", "HSE06 single point, 4 runs (168 atoms): 422 to 689 s each on 16 vCPUs (AMD EPYC, Intel Xeon)."]}